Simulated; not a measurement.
{"formula": "SrNi2Al5", "space_group": "Immm", "property": "optical response and colour of a metal", "method": {"name": "r²SCAN", "program": "dft", "known_error": "In our tests on 21 metals, its reflectance near 633 nm missed the measured one by 4 percentage points in the median, but by 19 to 28 in copper, TiN and AuAl₂, and in an earlier test by 38 in VN."}, "notes": ["The spectrum is that of independent particles, without local fields or spin–orbit coupling. The free electrons' damping isn't calculated, but taken as 0.1 eV. The transitions between bands are smeared by 0.1 eV, and their lifetimes, which would smooth peaks and dips, are left out.", "A reflectance is a flat surface's at normal incidence, and the colour is that of its mirror reflection in daylight. They and ε are means over polarisations. The film is free-standing and has that mean ε, and the sunlight is AM1.5G. The sphere is far smaller than the wavelength, and a value for a range is a mean over photon energy. The dip is the lowest clear local minimum from 390 to 750 nm, and its place is only rough.", "The lowest plasmon is taken as the first energy at which ε₁ rises through zero with an ε₂ under 2, or under 5 if that zero is sharp. The strongest peak of energy loss can lie far higher. Over 8 eV ε₁ often grazes zero, so the plasmon can be many eV wide, and another zero could have counted. Its energy hasn't been tested against measurement."], "values": {"unscreened_plasma_energy_of_free_electrons_eV": 4.67, "least_unscreened_plasma_energy_over_polarisations_eV": 4.15, "polarisation_of_plasmon_and_onset": "along a", "lowest_plasmon_eV": 14.36, "interband_onset_eV": null, "reflectance_percent": {"450 nm": 50, "550 nm": 51, "633 nm": 48, "650 nm": 49}, "permittivity_at_633_nm": {"ε1": 0.23, "ε2": 16}, "dip_in_reflectance": {"wavelength_nm": 630, "reflectance_percent": 48}, "interband_ε2": {"0.5 eV": 46, "0.75 eV": 44, "1 eV": 33, "1.25 eV": 25, "1.5 eV": 18, "2 eV": 16, "3 eV": 16, "5 eV": 6.7}, "colour_CIELAB": {"L*": 76, "a*": -2, "b*": 0, "C*": 2}, "sunlight_absorbed_by_an_opaque_piece_percent": 40, "daylight_through_a_10_nm_film_percent": 26, "width_of_hyperbolic_range_eV": 0.0, "absorption_of_a_small_sphere_in_water_um2_per_um3": {"400 to 700 nm": 16, "700 to 1350 nm": 6.1}, "mean_interband_ε2_from_800_to_2500_nm": 33}, "structure": {"cell": {"a": 4.002, "b": 7.067, "c": 9.82}, "sites": [["Sr", "2a", 0, 0, 0], ["Ni", "4j", 0.5, 0, 0.2686], ["Al", "2d", 0.5, 0, 0.5], ["Al", "8l", 0, 0.1884, 0.3356]], "relaxed_in": "r²SCAN", "starting_structure": "a calculated one, made by putting other elements into a structure from the Materials Project or the Crystallography Open Database and relaxing it with the learned potential PET-OMat"}, "ground_state": {"method": "r²SCAN", "program": "dft", "energy_above_hull_meV_per_atom": 2, "magnetic_order": "none"}, "notes_on_the_results": {"notes": ["The free electrons' plasma energy is 4.67 eV (5.4 along a, 4.1 along b and 4.4 along c). The plasmon is given for light polarised along a, where the crystal conducts best. That polarisation's ε₁ first rises through zero at 1.89 eV, but with an ε₂ of 8.5 that is too damped to count as a plasmon. The lowest zero that is sharp, or has little loss, is the plasmon at 14.36 eV.", "For light polarised along a, the ε₂ of the transitions between bands is already over 1 at 0.3 eV, the lowest energy that is looked at, so no onset is given. A clear window, in which it stays under 1 just above the plasmon, is looked for only where the plasmon lies under 5 eV.", "At 633 nm, by axis, ε is 2.6 + 8.9i along a, −2.7 + 15i along b and 0.76 + 23i along c. Depending on the polarisation, it reflects 36% along a, 53% along b and 55% along c, a contrast of 20 points by the unrounded values.", "The absorption of a small sphere of it in water has no strong, clear peak between 0.5 and 5 eV, but rises to 79 μm² per μm³ by 5 eV. The sphere's plasmon needs ε₁ near −3.5 and a small ε₂.", "From 0.97 eV to 3.16 eV, ε₁ is negative for one polarisation and positive for another. But to count as hyperbolic it has to be larger in size than ε₂ in both, and no such range is 0.05 eV wide. Within that stretch it comes nearest at 1.24 eV, where ε is −25 + 23i along a, −15 + 31i along b and 7.1 + 27i along c."]}, "run_times": {"this_property": ["r²SCAN single point with independent-particle optics (8 atoms, 540 k-points, 57 empty bands, k·p interpolation between the k-points): 14 min on 4 vCPUs (Intel Xeon)."]}}